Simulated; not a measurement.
{"material": "Hf₄CuSi₄ on Si(110)", "family": "metallic compounds on silicon and germanium", "design": {"semiconductor": "Si", "face": "(110)", "contact": "Hf4CuSi4"}, "name": "Hf₄CuSi₄ on Si(110)", "semiconductor": "Si", "semiconductor_face": "(110)", "contact": "Hf4CuSi4", "contact_structure": "relaxed from COD 7213544", "contact_space_group": "C2/m", "spin": "none, so any magnetic order is left out", "terminating_element": null, "segregated_element": null, "method": "Periodic cells of alternating semiconductor and contact, each with two interfaces and its own orientation of the contact, which takes the strain. The learned potential PET-MAD chose each cell's endings and arrangement. Our DFT code then relaxed all but the semiconductor's middle in r²SCAN (PAW, 480 eV). A barrier joins r²SCAN's Fermi level to the bulk's HSE06 band edges through the electrostatic potential in that middle, with spin–orbit coupling in the valence edge. It and the interface energy are means of the cell's two interfaces. The interface energy is against the bulk semiconductor and the strained contact, whose strain energy is the learned potential's, at the chemical potentials given, which are in the middle of any range that is left free, and against the pure element for any added atoms. That with no reservoir has each cell at the potentials that favour it least, of those that the two crystals allow. A relaxation has settled once its forces are under 0.12 eV/Å and the next step promises under 0.03 eV, or once they are under 0.35 eV/Å and two steps have gained under 0.03 eV.", "check_against_measurements": {"summary": "This method failed its comparison with measurements on such contacts. Against published barriers of 12 compound contacts on Si and Ge, half of them sputtered nitrides and most with one reading, it was 0.30 eV off (root mean square). The difference between two contacts was 0.36 eV off, which is worse than the 0.26 eV of predicting none, and had the right sign in only 7 of 18 pairs that differ by 0.2 eV or more. Three of the nitrides, including the worst miss, had an amorphous layer at the interface, which the calculation lacks, but it fails without them too. SiGe and interface energies are unchecked. So these values are this method's, and aren't known to be a real contact's.", "properties": {}}, "notes": ["every interface is clean and at 0 K; the search lets the outer 3 to 4 Å of each crystal mix, which for a reactive metal can take up most or all of the contact, as that may be only 11 Å thick", "the search is short and can miss the lowest arrangement, and the barriers have no image lowering or band bending", "the k-mesh is shifted to leave out the zone's centre, so states at a band's very edge aren't sampled; a negative barrier means that the Fermi level lies in the band, and its size is rough", "VASP supplied the band edges' small steps from the k-mesh to the true extrema, and the spin–orbit shift"], "caution": "Some of these results are doubtful; see the notes after them.", "electron_barrier_eV": 0.26, "hole_barrier_eV": 0.86, "hse06_band_gap_eV": 1.12, "interface_energy_J_per_m2": 0.79, "interface_energy_with_no_reservoir_J_per_m2": 1.81, "values_are": "means over the cells", "cells_without_a_result": 0, "barrier_standard_error_eV": 0.15, "barrier_standard_error_is": "from the difference between a cell's two interfaces", "chemical_potentials_against_the_elements_eV": {"Si": 0.0, "Hf": -0.89, "Cu": -3.57}, "cells": [{"contact_face": "(10-1)", "contact_strains_percent": [3.0, 2.9], "area_angstrom2": 83.7, "formula": "Cu6Hf36Si128", "electron_barrier_eV": 0.26, "hole_barrier_eV": 0.86, "interface_energy_J_per_m2": 0.79, "rough_electron_barriers_at_the_semiconductors_upper_and_lower_faces_from_the_field_in_its_middle_eV": [0.4, 0.11], "k_mesh": [4, 4, 1], "largest_force_eV_per_angstrom": 0.109, "relaxation_settled": true, "thickest_mixed_layer_angstrom": 1.9, "contact_atoms": 70, "contact_atoms_over_3.6_angstrom_from_the_semiconductors": 44, "structure_from_the_learned_potential": {"lattice_angstrom": [[7.693, 0.0, 0.0], [0.0, 10.879, 0.0], [-0.145, -2.172, 38.292]], "species": ["Si", "Si", "Si", "Si", "Cu", "Cu", "Hf", "Hf", "Si", "Si", "Hf", "Hf", "Hf", "Hf", "Si", "Si", "Hf", "Hf", "Si", "Si", "Si", "Si", "Si", "Hf", "Hf", "Si", "Si", "Si", "Si", "Si", "Si", "Si", "Si", "Si", "Si", "Si", "Si", "Si", "Si", "Si", "Si", "Si", "Si", "Si", "Si", "Si", "Si", "Si", "Si", "Si", "Si", "Si", "Si", "Si", "Si", "Si", "Si", "Si", "Si", "Si", "Si", "Si", "Si", "Si", "Si", "Si", "Si", "Si", "Si", "Si", "Si", "Si", "Si", "Si", "Si", "Si", "Si", "Si", "Si", "Si", "Si", "Si", "Si", "Si", "Si", "Si", "Si", "Si", "Si", "Si", "Si", "Si", "Si", "Si", "Si", "Si", "Si", "Si", "Si", "Si", "Si", "Si", "Si", "Si", "Si", "Si", "Si", "Si", "Si", "Si", "Si", "Si", "Si", "Si", "Si", "Si", "Si", "Si", "Hf", "Hf", "Si", "Si", "Hf", "Hf", "Si", "Si", "Hf", "Hf", "Hf", "Hf", "Si", "Si", "Hf", "Hf", "Cu", "Cu", "Si", "Si", "Si", "Si", "Hf", "Hf", "Si", "Si", "Hf", "Hf", "Hf", "Hf", "Si", "Si", "Hf", "Hf", "Si", "Si", "Cu", "Cu", "Si", "Si", "Hf", "Hf", "Si", "Si", "Hf", "Hf", "Hf", "Hf", "Si", "Si", "Hf", "Hf"], "cartesian_positions_angstrom": [[4.001, 8.798, -14.927], [0.152, 8.802, -14.924], [4.009, 6.314, -14.882], [0.141, 6.343, -14.885], [0.157, 2.133, -14.816], [3.992, 2.16, -14.797], [2.082, 10.7, -14.153], [5.919, 10.688, -14.144], [5.923, 2.577, -13.502], [2.081, 2.602, -13.454], [2.108, 7.383, -13.304], [5.894, 7.362, -13.253], [0.16, 4.576, -12.836], [3.987, 4.644, -12.685], [0.164, 9.478, -12.668], [3.985, 9.453, -12.666], [0.161, 1.245, -11.928], [3.973, 1.247, -11.924], [0.166, 7.417, -11.35], [5.942, 3.201, -11.242], [2.043, 3.37, -11.167], [3.939, 7.31, -11.221], [5.986, 5.59, -11.048], [2.08, 9.387, -10.795], [5.882, 9.383, -10.814], [3.179, 5.162, -9.96], [2.017, 1.433, -9.685], [5.887, 1.4, -9.678], [1.57, 6.835, -9.514], [0.105, -0.006, -9.444], [3.94, 0.046, -9.436], [7.026, 6.108, -9.019], [5.992, 7.991, -7.796], [3.779, 4.131, -7.858], [1.977, 8.195, -7.662], [1.846, 2.795, -7.738], [5.701, 2.748, -7.73], [7.56, 4.166, -7.712], [4.002, 9.402, -7.695], [0.065, 9.542, -7.554], [5.784, 6.795, -5.758], [5.737, 1.384, -5.792], [1.944, 6.784, -5.759], [1.928, 1.386, -5.812], [-0.011, 0.063, -5.706], [0.006, 5.434, -5.74], [3.859, -0.03, -5.793], [3.86, 5.423, -5.836], [0.0, 9.519, -3.846], [0.0, 4.08, -3.846], [3.846, 9.519, -3.846], [3.846, 4.08, -3.846], [1.923, 2.72, -3.846], [1.923, 8.159, -3.846], [5.77, 2.72, -3.846], [5.77, 8.159, -3.846], [1.923, 1.36, -1.923], [1.923, 6.8, -1.923], [5.77, 1.36, -1.923], [5.77, 6.8, -1.923], [3.846, 5.44, -1.923], [3.846, 0.0, -1.923], [0.0, 5.44, -1.923], [0.0, 0.0, -1.923], [3.846, 4.08, 0.0], [3.846, 9.519, 0.0], [0.0, 4.08, 0.0], [0.0, 9.519, 0.0], [5.77, 8.159, 0.0], [5.77, 2.72, 0.0], [1.923, 8.159, 0.0], [1.923, 2.72, 0.0], [5.77, 6.8, 1.923], [5.77, 1.36, 1.923], [1.923, 6.8, 1.923], [1.923, 1.36, 1.923], [0.0, 0.0, 1.923], [0.0, 5.44, 1.923], [3.846, 0.0, 1.923], [3.846, 5.44, 1.923], [0.0, 9.519, 3.846], [0.0, 4.08, 3.846], [3.846, 9.519, 3.846], [3.846, 4.08, 3.846], [1.923, 2.72, 3.846], [1.923, 8.159, 3.846], [5.77, 2.72, 3.846], [5.77, 8.159, 3.846], [1.916, 1.378, 5.798], [1.91, 6.774, 5.742], [5.77, 1.367, 5.789], [5.776, 6.784, 5.74], [3.843, 5.422, 5.786], [3.836, 0.033, 5.743], [-0.005, 5.4, 5.797], [0.003, 0.021, 5.769], [5.792, 8.229, 7.58], [1.89, 8.2, 7.603], [3.833, 4.009, 7.687], [-0.003, 3.993, 7.717], [3.837, 9.514, 7.62], [5.75, 2.66, 7.776], [-0.001, 9.606, 7.734], [1.927, 2.65, 7.808], [5.772, 6.822, 9.394], [1.913, 6.805, 9.457], [3.865, 5.434, 9.53], [7.671, 5.425, 9.566], [3.814, -0.023, 9.538], [-0.01, 0.072, 9.734], [5.727, 1.423, 9.808], [1.928, 1.448, 9.885], [5.798, 7.976, 11.39], [1.93, 8.103, 11.431], [3.903, 9.436, 11.439], [7.665, 9.454, 11.529], [4.558, 4.854, 11.732], [6.888, 5.13, 11.819], [1.923, 5.424, 11.824], [3.904, 1.408, 11.892], [1.79, 2.82, 12.501], [5.921, 2.96, 12.561], [3.919, 7.319, 13.307], [7.638, 7.348, 13.337], [3.862, 10.152, 13.739], [-0.002, 10.079, 13.843], [0.068, 4.007, 14.163], [3.788, 4.006, 14.172], [1.923, 1.145, 14.537], [5.768, 1.166, 14.548], [1.935, 5.995, 14.633], [5.771, 5.937, 14.755], [5.757, 8.823, 15.447], [1.946, 8.829, 15.451], [0.03, 6.426, 16.111], [3.828, 6.42, 16.115], [0.008, 2.212, 16.161], [3.845, 2.213, 16.165], [3.851, 10.663, 16.193], [0.002, 10.648, 16.217], [5.774, 4.062, 16.863], [1.932, 4.079, 16.86], [1.929, 6.85, 17.475], [5.774, 6.828, 17.443], [1.928, 0.83, 17.842], [5.773, 0.833, 17.839], [3.854, 8.8, 18.135], [0.003, 8.795, 18.14], [3.85, 2.794, 18.48], [0.009, 2.794, 18.479], [0.004, 5.566, 19.075], [3.854, 5.568, 19.077], [1.929, 9.867, 19.788], [5.774, 9.866, 19.784], [1.93, 3.201, 19.803], [5.777, 3.204, 19.803], [1.929, 7.416, 19.803], [5.775, 7.414, 19.796], [3.854, 0.836, 20.526], [0.006, 0.835, 20.526], [0.008, 3.599, 21.111], [3.852, 3.594, 21.113], [0.001, 8.491, 21.442], [3.856, 8.489, 21.44], [1.932, 5.558, 21.744], [5.776, 5.56, 21.744], [1.934, 10.451, 22.112], [5.77, 10.446, 22.108], [5.783, 2.333, 22.771], [1.924, 2.336, 22.788]]}, "structure_relaxed_in_r2scan": {"lattice_angstrom": [[7.693, 0.0, 0.0], [0.0, 10.879, 0.0], [-0.159, -2.174, 38.301]], "species": ["Si", "Si", "Si", "Si", "Cu", "Cu", "Hf", "Hf", "Si", "Si", "Hf", "Hf", "Hf", "Hf", "Si", "Si", "Hf", "Hf", "Si", "Si", "Si", "Si", "Si", "Hf", "Hf", "Si", "Si", "Si", "Si", "Si", "Si", "Si", "Si", "Si", "Si", "Si", "Si", "Si", "Si", "Si", "Si", "Si", "Si", "Si", "Si", "Si", "Si", "Si", "Si", "Si", "Si", "Si", "Si", "Si", "Si", "Si", "Si", "Si", "Si", "Si", "Si", "Si", "Si", "Si", "Si", "Si", "Si", "Si", "Si", "Si", "Si", "Si", "Si", "Si", "Si", "Si", "Si", "Si", "Si", "Si", "Si", "Si", "Si", "Si", "Si", "Si", "Si", "Si", "Si", "Si", "Si", "Si", "Si", "Si", "Si", "Si", "Si", "Si", "Si", "Si", "Si", "Si", "Si", "Si", "Si", "Si", "Si", "Si", "Si", "Si", "Si", "Si", "Si", "Si", "Si", "Si", "Si", "Si", "Hf", "Hf", "Si", "Si", "Hf", "Hf", "Si", "Si", "Hf", "Hf", "Hf", "Hf", "Si", "Si", "Hf", "Hf", "Cu", "Cu", "Si", "Si", "Si", "Si", "Hf", "Hf", "Si", "Si", "Hf", "Hf", "Hf", "Hf", "Si", "Si", "Hf", "Hf", "Si", "Si", "Cu", "Cu", "Si", "Si", "Hf", "Hf", "Si", "Si", "Hf", "Hf", "Hf", "Hf", "Si", "Si", "Hf", "Hf"], "cartesian_positions_angstrom": [[4.017, 8.863, -14.93], [0.165, 8.877, -14.934], [4.025, 6.35, -14.846], [0.149, 6.373, -14.852], [0.166, 2.166, -14.793], [4.007, 2.18, -14.782], [2.089, 10.714, -14.107], [5.925, 10.724, -14.131], [5.934, 2.615, -13.485], [2.097, 2.621, -13.447], [2.116, 7.465, -13.306], [5.895, 7.439, -13.214], [0.194, 4.578, -12.834], [3.983, 4.65, -12.694], [0.164, 9.502, -12.628], [4.006, 9.478, -12.618], [0.153, 1.275, -11.918], [4.019, 1.278, -11.914], [0.212, 7.4, -11.401], [5.95, 3.257, -11.228], [2.029, 3.408, -11.164], [3.914, 7.297, -11.241], [6.006, 5.635, -11.085], [2.096, 9.345, -10.721], [5.884, 9.376, -10.745], [3.172, 5.153, -9.967], [2.029, 1.471, -9.728], [5.899, 1.418, -9.732], [1.506, 6.77, -9.511], [0.126, 0.017, -9.455], [3.937, 0.077, -9.436], [6.99, 6.045, -9.01], [5.964, 7.971, -7.826], [3.794, 4.125, -7.862], [1.936, 8.17, -7.676], [1.864, 2.783, -7.748], [5.702, 2.707, -7.744], [7.558, 4.125, -7.702], [3.969, 9.394, -7.728], [0.033, 9.541, -7.576], [5.78, 6.799, -5.762], [5.726, 1.366, -5.794], [1.94, 6.775, -5.762], [1.92, 1.379, -5.82], [-0.019, 0.05, -5.713], [-0.005, 5.424, -5.747], [3.845, -0.045, -5.802], [3.862, 5.413, -5.843], [0.0, 9.519, -3.846], [0.0, 4.08, -3.846], [3.846, 9.519, -3.846], [3.846, 4.08, -3.846], [1.923, 2.72, -3.846], [1.923, 8.159, -3.846], [5.77, 2.72, -3.846], [5.77, 8.159, -3.846], [1.923, 1.36, -1.923], [1.923, 6.8, -1.923], [5.77, 1.36, -1.923], [5.77, 6.8, -1.923], [3.846, 5.44, -1.923], [3.846, 0.0, -1.923], [0.0, 5.44, -1.923], [0.0, 0.0, -1.923], [3.846, 4.08, 0.0], [3.846, 9.519, 0.0], [0.0, 4.08, 0.0], [0.0, 9.519, 0.0], [5.77, 8.159, 0.0], [5.77, 2.72, 0.0], [1.923, 8.159, 0.0], [1.923, 2.72, 0.0], [5.77, 6.8, 1.923], [5.77, 1.36, 1.923], [1.923, 6.8, 1.923], [1.923, 1.36, 1.923], [0.0, 0.0, 1.923], [0.0, 5.44, 1.923], [3.846, 0.0, 1.923], [3.846, 5.44, 1.923], [0.0, 9.519, 3.846], [0.0, 4.08, 3.846], [3.846, 9.519, 3.846], [3.846, 4.08, 3.846], [1.923, 2.72, 3.846], [1.923, 8.159, 3.846], [5.77, 2.72, 3.846], [5.77, 8.159, 3.846], [1.919, 1.375, 5.791], [1.908, 6.768, 5.744], [5.772, 1.367, 5.784], [5.781, 6.78, 5.744], [3.846, 5.419, 5.792], [3.84, 0.031, 5.733], [-0.003, 5.388, 5.802], [0.005, 0.016, 5.77], [5.798, 8.215, 7.594], [1.889, 8.201, 7.598], [3.838, 4.01, 7.698], [-0.001, 3.98, 7.723], [3.84, 9.495, 7.592], [5.748, 2.646, 7.768], [-0.001, 9.606, 7.739], [1.934, 2.641, 7.794], [5.78, 6.81, 9.417], [1.921, 6.802, 9.447], [3.869, 5.426, 9.552], [7.683, 5.41, 9.566], [3.839, -0.056, 9.498], [-0.008, 0.067, 9.726], [5.713, 1.39, 9.777], [1.956, 1.398, 9.839], [5.777, 7.978, 11.409], [1.928, 8.068, 11.452], [3.885, 9.437, 11.422], [7.663, 9.454, 11.534], [4.593, 5.027, 11.829], [6.924, 5.119, 11.836], [1.925, 5.401, 11.804], [3.891, 1.374, 11.888], [1.805, 2.824, 12.542], [5.839, 3.012, 12.599], [3.888, 7.345, 13.331], [7.678, 7.358, 13.34], [3.851, 10.161, 13.751], [0.006, 10.104, 13.842], [0.054, 4.04, 14.204], [3.787, 4.061, 14.212], [1.925, 1.14, 14.569], [5.782, 1.175, 14.551], [1.931, 5.999, 14.668], [5.773, 5.953, 14.743], [5.77, 8.818, 15.444], [1.944, 8.83, 15.453], [0.022, 6.427, 16.134], [3.838, 6.42, 16.142], [0.006, 2.238, 16.159], [3.851, 2.225, 16.17], [3.858, 10.658, 16.201], [-0.001, 10.641, 16.229], [5.767, 4.074, 16.88], [1.938, 4.078, 16.878], [1.929, 6.848, 17.48], [5.78, 6.84, 17.454], [1.92, 0.868, 17.836], [5.786, 0.871, 17.837], [3.852, 8.782, 18.14], [0.006, 8.776, 18.156], [3.851, 2.797, 18.502], [0.01, 2.805, 18.488], [0.002, 5.578, 19.096], [3.857, 5.572, 19.089], [1.931, 9.906, 19.791], [5.775, 9.902, 19.782], [1.93, 3.222, 19.823], [5.778, 3.231, 19.82], [1.936, 7.409, 19.819], [5.77, 7.412, 19.812], [3.852, 0.856, 20.54], [0.006, 0.857, 20.539], [0.007, 3.609, 21.144], [3.856, 3.602, 21.144], [0.005, 8.541, 21.435], [3.855, 8.545, 21.446], [1.933, 5.569, 21.783], [5.776, 5.575, 21.777], [1.924, 10.468, 22.135], [5.776, 10.464, 22.119], [5.786, 2.363, 22.793], [1.925, 2.37, 22.811]]}}], "notes_on_the_results": {"notes": ["at electron barriers under 0.11 eV the Fermi level is inside r²SCAN's own conduction band, whose electrons may hold the barrier up", "in its cell the two crystals have mixed, so the interface isn't abrupt: the barrier there is that of the mixed layer found, and not of the contact's own crystal and face, and the interface energy includes the heat of that reaction, as far as this thin cell and short search let it go", "the search could add or remove atoms at the chemical potentials given, as if from a reservoir, and the interface energy includes what that gained; had the two crystals been their only source, with pure elements left over, the same cells would give 1.81 J/m², or less if those elements reacted in turn"]}, "run_times": ["structure search with the learned potential PET-MAD (170 atoms): 1,260 s on 16 vCPUs (AMD EPYC).", "r²SCAN relaxation in our DFT code (170 atoms): 232 s on 16 vCPUs (Intel Xeon).", "r²SCAN single point in our DFT code (170 atoms): 2,203 s on 16 vCPUs (Intel Xeon)."]}